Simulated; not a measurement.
{"formula": "Sr2ZnBiP", "space_group": "P2_1/m", "property": "point defect", "of": {"defect": "P on Bi's site"}, "method": {"name": "HSE06 supercell at one k-point, with the atoms held where r²SCAN+rVV10 left them after a search in PBEsol, and corrected for its size", "program": "VASP 6.6.1, with our DFT code for the band gap and the permittivities, and pydefect 0.10.1 for the correction"}, "notes": ["Charges from +2 to −2 were calculated, in a supercell of 50 atoms whose images lie 11.2 Å apart. There, at one mean-value k-point, away from Γ, VASP relaxed 17 defect structures with PBEsol, and then, with r²SCAN+rVV10, the best at each charge that the defect held. A relaxation stops, often at its first step in the second functional, once it is predicted to gain under 4 meV more in the first or 8 meV in the second, and that gain is counted. One that runs out of steps may have up to 50 meV left. The size correction (after Kumagai and Oba) uses a static permittivity of 13 to 20 by axis.", "An electron that might trap itself beside it wasn't sought. Only the nearest neighbours are listed, so longer bonds may be left out.", "The remaining notes are on the crystal's structure and ground state.", "Without spin–orbit coupling, the gap in r²SCAN+rVV10 of a compound of Pb, Bi or Po can be far wider than the real one, as it is in PbTe and Bi₂Te₃.", "With spin–orbit coupling a gap in r²SCAN+rVV10 is usually too narrow, so it needn't be nearer the real one than the gap without."], "structure": {"cell": {"a": 7.585, "b": 4.484, "c": 9.378, "beta": 106.74}, "sites": [["Sr", "2e", 0.1946, 0.25, 0.3932], ["Sr", "2e", 0.2259, 0.25, 0.9733], ["Zn", "2e", 0.5191, 0.25, 0.74], ["Bi", "2e", 0.6938, 0.25, 0.3014], ["P", "2e", 0.8286, 0.25, 0.8235]], "relaxed_in": "r²SCAN+rVV10", "starting_structure": "a calculated one from the Alexandria database"}, "values": {"host_band_gap_eV": 0.84, "stable_charges": [0], "transition_levels": []}, "ground_state": {"method": "r²SCAN+rVV10", "program": "our DFT code", "energy_above_hull_meV_per_atom": 3, "magnetic_order": "none"}, "notes_on_the_results": {"notes": ["VASP then ran HSE06 on one of the defect's structures and on the perfect cell, with the atoms held. Those are the states that were stable in r²SCAN or might become so, and the hybrid hasn't tested any other charge. The valence-band top is the perfect cell's highest level, moved by r²SCAN's step from its k-point to the true top, and the gap of 0.8 eV is HSE06's by our DFT code. These values leave out spin–orbit coupling, which narrows the ground state's gap by 0.14 eV.", "The defect is neutral at every Fermi level, with no level found in the gap. No positive state was found to be stable in the gap. No negative state was found to be stable in the gap.", "Counting from the valence-band top, the study from r²SCAN+rVV10's energies, in the same gap, has no level in the gap.", "At a charge of 0, it has 2 Zn at 2.37 Å and 5 Sr at 3.43 to 3.62 Å, where Bi had 2 Zn at 2.73 Å and 5 Sr at 3.54 to 3.64 Å."], "on_the_method": {"known_error": "This sort of defect wasn't checked systematically, but donors' levels deeper than 0.1 eV were 0.3 eV from measured ones on average, and anion vacancies' 0.5 eV."}}, "run_times": {"this_property": ["Our DFT code, r²SCAN single point, 2 runs (10 atoms): 10 s (36 k-points) and 22 s (120 k-points) on 4 vCPUs (AMD EPYC).", "Our DFT code, r²SCAN single point with band energies (10 atoms, 72 k-points, bands at 134 k-points): 13 s on 16 vCPUs (AMD EPYC).", "Our DFT code, r²SCAN single point with band energies, 2 runs (10 atoms, 72 k-points): 16 s (bands at 16 k-points) and 16 s (bands at 15 k-points) on 4 vCPUs (AMD EPYC).", "Our DFT code, HSE06 single point with band energies (10 atoms, 50 k-points, bands at 1 k-point): 1.7 min on 16 vCPUs (AMD EPYC).", "Our DFT code, r²SCAN single point with band energies (10 atoms, 72 k-points, bands at 4 k-points): 19 s on 4 vCPUs (Intel Xeon).", "Our DFT code, r²SCAN DFPT Γ-point phonons, permittivity and Born charges with their ground state (10 atoms, 120 k-points, further k-points of its own for the field's response): 1.9 min on 16 vCPUs (AMD EPYC).", "pydefect, finite-size charge corrections, 14 runs: 2 s each on 4 vCPUs, summing to 28 s.", "Its runs, timed or not, include those on the perfect crystal, and the semilocal search for the defect's structures."]}}